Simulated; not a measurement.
{"formula": "Na6PtAs2", "space_group": "R-3m", "property": "refractive index and optical absorption", "method": {"name": "r²SCAN by independent particles, moved to HSE06's gap, without excitons, local fields, phonons or spin–orbit coupling", "program": "dft", "known_error": "In our tests on 54 crystals with direct gaps over 1.2 eV, it missed the refractive index measured below the gap by 3% on average, while Abbe numbers were about a quarter too high, and absorption near the edge was often only half the measured."}, "notes": ["If p, d or f levels of Pt form a band edge, spin–orbit coupling mixes them, which can brighten a weak or forbidden transition, though not one that parity forbids, and can shrink the spread between polarisations.", "The onsets share the error of HSE06's gap. In our tests on nine compounds of Pd, Pt or Ir without moments, none an oxide, fluoride or chloride, HSE06 missed the measured gap by 0.3 eV on average, either way.", "The remaining notes are on the crystal's structure and ground state.", "The ground state's two gaps alone don't show whether spin–orbit coupling has inverted the bands.", "With spin–orbit coupling a gap in r²SCAN is usually too narrow, unless the bands are inverted, so it needn't be nearer the real one than the gap without."], "caution": "Some of these results are doubtful; see the notes after them.", "values": {"refractive_index_at_long_wavelengths": 2.95, "electronic_permittivity": 8.82, "refractive_index_at_589_nm": 3.14, "refractive_index_at_589_nm_by_polarisation": {"across c": 2.91, "along c": 3.61}, "birefringence_at_long_wavelengths": 0.778, "birefringence_at_589_nm": 0.703, "abbe_number": null, "onset_of_direct_absorption_at_1_per_μm_eV": 0.93, "onset_above_band_gap_eV": 0.44, "onset_of_direct_absorption_at_10_per_μm_eV": 1.67, "direct_absorption_at_589_nm_per_μm": 20, "efficiency_of_an_ideal_solar_cell_0.5_μm_thick_by_direct_absorption_percent": 11.2}, "structure": {"cell": {"a": 5.012, "c": 28.007}, "sites": [["Na", "6c", 0, 0, 0.1927], ["Na", "6c", 0, 0, 0.3005], ["Na", "6c", 0, 0, 0.4157], ["Pt", "3a", 0, 0, 0], ["As", "6c", 0, 0, 0.0886]], "relaxed_in": "r²SCAN", "starting_structure": "a calculated one from the Alexandria database"}, "ground_state": {"method": "r²SCAN", "program": "dft", "energy_above_hull_meV_per_atom": 18, "magnetic_order": "none"}, "notes_on_the_results": {"notes": ["Every transition is moved up by 0.23 eV, which makes the least direct gap 0.69 eV, as in HSE06. The band gap in HSE06 is 0.50 eV, and without phonons nothing is absorbed between the two.", "The transition across r²SCAN's least direct gap, at Γ, is forbidden or nearly so: its Kane energy 2|p|²/m is under 0.01 eV. The first transition at that point whose mean Kane energy is 1 eV or more lies 1.14 eV higher.", "Some polarisation reaches 1 per μm at 0.92 eV, and at 1.02 eV all of them do, a spread of 0.10 eV. By axis, it is first reached at 0.92 eV across c and 1.02 eV along c.", "Up to 8 eV, the mean ε₂, smoothed by 0.1 eV, has peaks of 7.2 at 1.9 eV, 9.2 at 3.2 eV and 7.6 at 5.1 eV.", "Light of 589 nm lies above the direct gap, so the index there is the real part of a complex one, which we haven't tested and which can change fast with the wavelength. The mean index doesn't rise from 656 nm to 486, where it is 3.36 and 3.29, so it has no Abbe number.", "The mean indices, the absorption, its onsets and the efficiency are from n and k averaged over the three principal polarisations, whose permittivities are the eigenvalues of the complex tensor. The electronic permittivity is the mean of those eigenvalues in the static limit, and so needn't be the mean index squared. At 589 nm the three polarisations have indices of 2.91, 2.91 and 3.61, and coefficients 4πk/λ of 6.9, 6.9 and 45 per μm. Where the polarisations differ much, a real film or powder can be far from their mean, depending on its grains' size and orientation.", "Sunlight (AM1.5G) offers 66.7 mA/cm² above the band gap of 0.50 eV, of which a film 500 nm thick on a mirror, with no reflection at its front, absorbs 51.7 by direct transitions. With only the radiative loss of a perfect absorber with that gap, a film's efficiency would be 11.2%.", "Spin–orbit coupling, which is left out, narrows the least direct gap by 0.11 eV, and may move the onsets by as much. A solar cell's efficiency could be far from this one.", "The remaining notes are on the crystal's structure and ground state.", "In r²SCAN, a gap as narrow as this crystal's is often half the real one, or less."]}, "run_times": {"this_property": ["HSE06 single point with band energies, 2 runs (9 atoms, 81 k-points): 15 s (bands at 3 k-points) and 21 s (bands at 5 k-points) on 16 vCPUs (AMD EPYC).", "r²SCAN single point with independent-particle optics (9 atoms, 196 k-points, 95 bands, k·p interpolation between the k-points): 66 s on 4 vCPUs (Intel Xeon).", "r²SCAN single point with independent-particle optics (9 atoms, 196 k-points, 1 k-point for the optics, 17 empty bands): 19 s on 4 vCPUs (Intel Xeon).", "Together these used 15 vCPU-minutes."]}}